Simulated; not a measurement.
{"formula": "CoGa2S4", "space_group": "I-42m", "property": "altermagnetism and spin splitting", "method": {"name": "r²SCAN", "program": "dft", "known_error": "Its classing of a given order agreed with a second analysis for all 137 antiferromagnets in our tests, so it is as sure as the calculated order and structure."}, "notes": ["These values belong to the calculated collinear order, which may well not be the real one, and another order would have others.", "In the calculated order, spins are opposed in half of the Co–Co pairs at 5.18 Å and in half at 6.49 Å. The real crystal's pattern can be another.", "The remaining notes are on the crystal's structure and ground state.", "r²SCAN can choose the wrong magnetic order, or give one to a crystal that really has none."], "caution": "The crystal's structure or ground state is in some doubt; see the notes after the results.", "values": {"is_altermagnet": false, "largest_spin_moment_within_a_sphere_μB": 2.32}, "structure": {"cell": {"a": 5.18, "c": 10.723}, "sites": [["Co", "2a", 0, 0, 0], ["Ga", "4d", 0, 0.5, 0.25], ["S", "8i", 0.2438, 0.2438, 0.3787]], "relaxed_in": "r²SCAN", "starting_structure": "a calculated one from the Alexandria database"}, "ground_state": {"method": "r²SCAN", "program": "dft", "energy_above_hull_meV_per_atom": 6, "magnetic_order": "antiferromagnetic"}, "notes_on_the_results": {"notes": ["It isn't an altermagnet, since a translation takes one spin's atoms to the other's, which makes the two spins' bands the same at every k-point. None of the orders that were searched is one.", "The remaining notes are on the crystal's structure and ground state.", "The crystal lies 6 meV per atom above another structure of this formula, one from the Materials Project in space group I-4.", "Without a U, the gap in r²SCAN of a compound with moments on an open d shell can be several times too narrow."]}}